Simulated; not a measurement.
{"formula": "BaY2F8", "space_group": "C2/m", "property": "Bader charges", "method": {"name": "r²SCAN, with Bader's analysis of the density", "program": "our DFT code", "known_error": "In our tests on over 100 crystals, our DFT code's and VASP's mean charges of an element differed by 0.01 e in the median, and by about 0.3 e at most, in perchlorates, where our DFT code's match a calculation with all the electrons."}, "notes": ["A Bader charge is not an oxidation state: in a salt it's usually smaller, and in an alloy it also counts how the atoms share the space.", "Our own script averages the atoms' charges, and gives any maximum of the density on a bond between two like atoms of a non-metal or metalloid to those atoms.", "The remaining notes are on the crystal's structure and ground state.", "The gap of a halide in r²SCAN is typically 25 to 35% too narrow, by our tests."], "values": {"mean_charges_e": {"Ba": 1.76, "Y": 2.41, "F": -0.82}, "mean_basin_volumes_Å3": {"Ba": 22.7, "Y": 11.7, "F": 13.5}}, "structure": {"cell": {"a": 6.979, "b": 10.497, "c": 4.267, "beta": 99.88}, "sites": [["Ba", "2a", 0, 0, 0], ["Y", "4h", 0, 0.3239, 0.5], ["F", "4g", 0, 0.2587, 0], ["F", "4i", 0.3913, 0, 0.2216], ["F", "8j", 0.1873, 0.1398, 0.5629]], "relaxed_in": "r²SCAN", "starting_structure": "a calculated one from the Materials Project"}, "ground_state": {"method": "r²SCAN", "program": "our DFT code", "energy_above_hull_meV_per_atom": 0, "magnetic_order": "none"}, "run_times": {"this_property": ["Our DFT code, r²SCAN single point with Bader charges (11 atoms, 288 k-points): 16 s on 4 vCPUs (AMD EPYC)."]}}